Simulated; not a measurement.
{"formula": "Ba4ZrTi3O12", "space_group": "R-3m", "property": "Seebeck coefficient against doping and temperature", "of": {"carriers": "electrons"}, "method": {"name": "Boltzmann equation at a constant relaxation time, on r²SCAN's bands with spin–orbit coupling", "program": "The DFT code and BoltzTraP2 26.3.1", "known_error": "In our only tests with gaps over 1 eV in r²SCAN, on three oxides and TiCoSb, whose gaps reach 2.2 eV, it fell short of all 14 measured coefficients, typically by a third. Our checks add no k-points between the lines that a note describes, so a value can occasionally be off by several times what they show, above all where many bands cross near an edge, as in a supercell."}, "notes": ["Each mass is that of one parabolic band with as many electrons and the same conductivity or Seebeck coefficient.", "The values without an axis are for grains of all orientations side by side.", "While one sign of carrier conducts, the coefficient depends on how the relaxation time changes with energy, and not on its length. The second set of values has scattering in proportion to the density of states, which in doped crystals missed measurements by more, nearly always falling short, and sometimes had the wrong sign.", "Doping only moves the Fermi level in the static crystal's bands, which is crude at 10²¹ per cm³. Phonon drag and polarons are left out, and whether the crystal can be so doped or so heated isn't calculated.", "The remaining notes are on the crystal's structure and ground state.", "The gap in r²SCAN is typically 20 to 30% too narrow, by our tests."], "structure": {"cell": {"a": 5.836, "c": 28.728}, "sites": [["Ba", "6c", 0, 0, 0.1321], ["Ba", "6c", 0, 0, 0.28], ["Zr", "3a", 0, 0, 0], ["Ti", "3b", 0, 0, 0.5], ["Ti", "6c", 0, 0, 0.4076], ["O", "18h", 0.1496, 0.8504, 0.4568], ["O", "18h", 0.1633, 0.8367, 0.6249]], "relaxed_in": "r²SCAN", "starting_structure": "a calculated one from the Open Quantum Materials Database"}, "values": {"net_doping_per_cm3": [1e+18, 1e+19, 1e+20, 1e+21], "seebeck_coefficient_microvolt_per_K": {"300 K": [-466, -272, -108, -54], "600 K": [-574, -378, -198, -100], "900 K": [-658, -461, -273, -138]}, "seebeck_coefficient_with_scattering_by_density_of_states_microvolt_per_K": {"300 K": [-412, -220, -61, 19], "600 K": [-500, -303, -119, 5], "900 K": [-561, -363, -172, -25]}, "seebeck_coefficient_by_axis_microvolt_per_K": {"a": {"300 K": [-464, -269, -105, -59], "600 K": [-572, -376, -197, -112], "900 K": [-663, -466, -280, -152]}, "c": {"300 K": [-470, -276, -113, -47], "600 K": [-577, -381, -198, -81], "900 K": [-650, -453, -263, -114]}}, "conductivity_over_relaxation_time_1e18_per_ohm_m_s": {"300 K": [0.032, 0.32, 2.9, 18], "600 K": [0.027, 0.27, 2.5, 17], "900 K": [0.022, 0.22, 2.0, 15]}, "conductivity_over_relaxation_time_by_axis_1e18_per_ohm_m_s": {"a": {"300 K": [0.03, 0.3, 2.6, 16], "600 K": [0.025, 0.25, 2.3, 15], "900 K": [0.02, 0.2, 1.9, 15]}, "c": {"300 K": [0.036, 0.36, 3.4, 22], "600 K": [0.032, 0.31, 3.0, 20], "900 K": [0.025, 0.25, 2.4, 17]}}, "fermi_level_above_the_conduction_band_bottom_eV": {"300 K": [-0.08, -0.01, 0.08, 0.29], "600 K": [-0.21, -0.09, 0.05, 0.26], "900 K": [-0.39, -0.21, -0.02, 0.22]}, "conductivity_mass_in_electron_masses": {"300 K": [0.88, 0.89, 0.98, 1.6], "600 K": [1.0, 1.1, 1.1, 1.7], "900 K": [1.3, 1.3, 1.4, 1.8]}, "seebeck_mass_in_electron_masses": {"300 K": [0.81, 0.81, 0.85, 1.8], "600 K": [0.93, 0.94, 1.0, 1.8], "900 K": [1.2, 1.2, 1.3, 1.8]}, "highest_power_factor_over_relaxation_time_1e10_W_per_m_K2_s": {"300 K": 5.3, "600 K": 17, "900 K": 29}, "doping_at_that_power_factor_per_cm3": {"300 K": 1e+21, "600 K": 1e+21, "900 K": 1e+21}, "seebeck_coefficient_at_that_power_factor_microvolt_per_K": {"300 K": -54, "600 K": -100, "900 K": -138}, "with_a_coefficient_of_at_least_100_microvolt_per_K": {"highest_power_factor_over_relaxation_time_1e10_W_per_m_K2_s": {"300 K": 3.4}, "doping_at_that_power_factor_per_cm3": {"300 K": 6e+19}, "seebeck_coefficient_at_that_power_factor_microvolt_per_K": {"300 K": -135}}, "gap_of_these_bands_eV": 2.55}, "ground_state": {"method": "r²SCAN", "program": "dft", "energy_above_hull_meV_per_atom": 25, "magnetic_order": "none"}, "notes_on_the_results": {"notes": ["The bands have a gap of 2.55 eV, against a gap of 2.55 eV without spin–orbit coupling.", "Within 0.3 eV of their bottom, the conduction bands have minima at Γ (one valley).", "The sums count the calculated bands' states within 1.2 eV of the band edges, with BoltzTraP2's limit on the Fermi function's argument (fd._FD_XMAX) set to 60. For the second set, our script finds the mean squared velocity at each energy in bins of 0.005 meV, on up to eight randomly shifted k-meshes.", "BoltzTraP2 interpolated the bands from 157 k-points that symmetry leaves distinct, and misses further points near the edges by about 1 meV. The crystal's lattice planes lie up to 9.6 Å apart, so each k-point near a band edge was put on a line of 16 across the zone, at right angles to those planes. As a check, the sums were repeated with lines of half as many, and with a Fourier series that is smoother from one line to the next, each time with other random shifts. That changes the given tables of Seebeck coefficients and conductivities by 2% or less, with a coefficient's size taken as at least 86 μV/K and at most 500.", "The highest power factor is sought among the dopings of 10¹⁷ to 10²¹ per cm³ that give the coefficient the carriers' own sign, and leave the Fermi level within 0.5 eV of the gap. At 300, 600 and 900 K it is still rising at one of those limits. At 300 K its coefficient is under 100 μV/K in size, so the carriers' own conduction of heat would leave a poor thermoelectric."]}, "run_times": {"this_property": ["r²SCAN+SOC single point with band energies, 3 runs (20 atoms, 32 k-points): from 17 s (bands at 28 k-points) to 48 s (bands at 111 k-points) on 16 vCPUs, summing to 97 s.", "BoltzTraP2, band interpolation and Boltzmann transport, 3 runs (20 atoms, 18 bands): from 24 s (81 irreducible k-points) to 25 s (157 irreducible k-points) on 4 vCPUs (AMD EPYC), summing to 73 s.", "BoltzTraP2, band interpolation and search for valleys (20 atoms, 18 bands, 52 irreducible k-points): 3 s on 4 vCPUs (AMD EPYC).", "Together these used 31 vCPU-minutes."]}}